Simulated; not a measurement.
{"formula": "Ag7PbP3S12", "space_group": "P2_1/c", "property": "relaxed structure and ground state", "method": {"name": "OFR2", "program": "VASP 6.6.1", "in_general": "The crystal is relaxed with density functional theory in VASP, a plane-wave PAW code, using OFR2, a meta-GGA functional that takes the density's Laplacian in place of the orbitals' kinetic energy, with spin. DFT starts from a learned potential's guess (PET-MAD or PET-OMat) where that lies near the starting structure, and from the starting structure too where the guess goes far. A few collinear magnetic orders are tried wherever a moment survives, and the relaxation keeps the starting symmetry unless such an order lowers it. All this is at 0 K, for perfectly ordered crystals, without zero-point energy, spin–orbit coupling, a Hubbard U or long-range dispersion forces. VASP gives the energies, forces and stresses, and our own optimiser moves the atoms and the cell, with the stress corrected for the finite cutoff. In our tests 14 of 17 magnets with up to four atoms gave a result, for 4 to 38 core-hours each, and most larger ones hadn't after three hours on 16 CPUs. Its stress missed its energy's slope by enough to move the volumes of elemental H, Mn and Fe by 4 to 5%, and its forces on Zr were noisy by up to 0.08 eV/Å. Two elements that it doesn't take here converged in it to energies that seem too low by over 0.1 eV per atom, and a compound could do the same.", "caveats": ["Spin–orbit coupling, which is left out, may narrow this gap. In our tests on 186 insulators with lead, pooled over methods from PBE and r²SCAN to hybrids and G₀W₀, it took 0.3 eV off the gap in the median, and up to 1.4.", "In our tests this functional took one or more elements, which it isn't run on, to energies that seem too low by over 0.1 eV per atom. A compound could do the same."]}, "values": {"volume_Å3_per_atom": 21.16, "density_g_per_cm3": 4.91, "formation_energy_eV_per_atom": -0.247, "band_gap_eV": 1.7, "least_direct_gap_eV": 1.7, "magnetic_order": "none"}, "structure": {"cell": {"a": 10.77, "b": 9.769, "c": 21.16, "beta": 119.02}, "sites": [["Ag", "4e", 0.0204, 0.1094, 0.4256], ["Ag", "4e", 0.0375, 0.608, 0.5644], ["Ag", "4e", 0.3245, 0.1157, 0.2439], ["Ag", "4e", 0.3318, 0.7153, 0.0822], ["Ag", "4e", 0.3535, 0.6412, 0.9145], ["Ag", "4e", 0.3808, 0.5132, 0.5295], ["Ag", "4e", 0.3845, 0.1004, 0.7558], ["Pb", "4e", 0.0688, 0.5292, 0.2847], ["P", "4e", 0.0272, 0.7459, 0.4162], ["P", "4e", 0.3122, 0.7461, 0.73], ["P", "4e", 0.3357, 0.247, 0.4055], ["S", "4e", 0.0869, 0.2471, 0.695], ["S", "4e", 0.113, 0.2498, 0.0447], ["S", "4e", 0.1189, 0.2338, 0.3508], ["S", "4e", 0.1397, 0.5601, 0.4345], ["S", "4e", 0.178, 0.6014, 0.9599], ["S", "4e", 0.195, 0.7111, 0.7818], ["S", "4e", 0.2413, 0.5809, 0.1648], ["S", "4e", 0.2847, 0.5847, 0.6593], ["S", "4e", 0.3808, 0.065, 0.8715], ["S", "4e", 0.4084, 0.2479, 0.0147], ["S", "4e", 0.4316, 0.091, 0.3786], ["S", "4e", 0.4788, 0.243, 0.1941]], "relaxed_in": "OFR2", "starting_structure": "a measured one from the Crystallography Open Database", "before_relaxation": {"space_group": "P2_1/c", "cell": {"a": 10.74, "b": 9.899, "c": 21.078, "beta": 118.68}, "sites": [["Ag", "4e", 0.0198, 0.1054, 0.4298], ["Ag", "4e", 0.0321, 0.6089, 0.5712], ["Ag", "4e", 0.3215, 0.1099, 0.2414], ["Ag", "4e", 0.3365, 0.6953, 0.0858], ["Ag", "4e", 0.3581, 0.6426, 0.9187], ["Ag", "4e", 0.3824, 0.5097, 0.5307], ["Ag", "4e", 0.3886, 0.1053, 0.7566], ["Pb", "4e", 0.0662, 0.5434, 0.2809], ["P", "4e", 0.0272, 0.7434, 0.417], ["P", "4e", 0.3133, 0.7493, 0.732], ["P", "4e", 0.3305, 0.2486, 0.4052], ["S", "4e", 0.0863, 0.2434, 0.6935], ["S", "4e", 0.1126, 0.2418, 0.0444], ["S", "4e", 0.115, 0.2376, 0.3516], ["S", "4e", 0.1424, 0.567, 0.4332], ["S", "4e", 0.173, 0.6031, 0.9599], ["S", "4e", 0.1973, 0.7095, 0.7837], ["S", "4e", 0.2389, 0.5788, 0.1696], ["S", "4e", 0.286, 0.5947, 0.66], ["S", "4e", 0.3788, 0.0693, 0.8726], ["S", "4e", 0.4021, 0.2494, 0.0137], ["S", "4e", 0.4211, 0.092, 0.3771], ["S", "4e", 0.4795, 0.2376, 0.1927]]}}, "measured": ["The calculation began from the structure of COD 4344998 (Fan et al., Inorganic Chemistry, 2017, doi:10.1021/acs.inorgchem.6b02667)."], "notes_on_the_results": {"notes": ["Relaxed Ag₇PbP₃S₁₂: space group P2_1/c, 92 atoms in the primitive cell, 21.16 Å³ per atom, 4.91 g/cm³", "Neighbours: Ag1 and Ag3 have 4 S at 2.51 to 2.67 Å and 1 Ag at 2.83 to 2.86 Å [AgS₄, with angles of 90 to 123°]. Ag2 has 5 S (3 at 2.45 to 2.53 and 2 at 3.37 to 3.45 Å) and 1 Ag at 2.86 Å [2 more S at 3.66 to 3.75 Å]. Ag4 has 4 S at 2.55 to 2.75 Å and 1 Ag at 3.02 Å [AgS₄, with angles of 75 to 134°]. Ag5 has 4 S at 2.50 to 2.66 Å [AgS₄, with angles of 93 to 125°]. Ag6 has 3 S (1 at 2.43, 1 at 2.45 and 1 at 2.60 Å) and 1 Ag at 3.02 Å [AgS₃, flat, with angles of 100, 103 and 157°]. Ag7 has 5 S (3 at 2.49 to 2.52 and 2 at 3.12 to 3.16 Å) and 1 Ag at 2.83 Å [1 more S at 3.61 Å]. Pb has 8 S at 2.89 to 3.42 Å [1 more S at 3.83 Å]. P1, P2 and P3 have 4 S at 2.04 to 2.11 Å. S1 has 1 P at 2.06 Å, 2 Ag at 2.62 and 3.16 Å and 2 Pb at 2.91 and 3.36 Å. S2, S10 and S12 have 1 P at 2.04 to 2.05 Å and 2 Ag at 2.50 to 2.67 Å. S3 has 1 P at 2.05 Å, 2 Ag at 2.59 and 3.37 Å and 2 Pb at 3.14 and 3.27 Å. S4 and S9 have 1 P at 2.11 Å, 2 Ag at 2.43 to 2.53 Å and 1 Pb at 2.89 to 3.09 Å. S5, S7 and S11 have 1 P at 2.06 to 2.08 Å and 3 Ag at 2.51 to 2.72 Å. S6 has 1 P at 2.06 Å, 1 Ag at 2.57 Å (P–S–Ag 112°) and 2 Pb at 2.89 and 3.42 Å. S8 has 1 P at 2.09 Å and 4 Ag (3 at 2.45 to 2.75 and 1 at 3.12 Å). The shortest Ag–P distance is 3.26 Å, Pb–P 3.69 Å and Ag–Pb 3.94 Å.", "DFT ends in this structure both from the starting structure and from a learned potential's guess.", "Formation energy: −0.247 eV per atom, from fcc Ag (space group Fm-3m), fcc Pb (space group Fm-3m), black P (space group Cmce; measured enthalpies usually start from red P or else from white P, which lies higher) and orthorhombic S₈ (space group Fddd).", "Magnetism: no moments survive from a start with parallel spins.", "Band gap (OFR2): 1.70 eV, direct, at the zone-boundary point k = (0.5, 0, 0). Spin–orbit coupling, which is left out, may narrow this gap. In our tests on 186 insulators with lead, pooled over methods from PBE and r²SCAN to hybrids and G₀W₀, it took 0.3 eV off the gap in the median, and up to 1.4. Here k is in the reciprocal axes of the conventional cell."]}, "run_times": {"this_calculation": ["The learned potential PET-MAD, first guess at the structure, which DFT may not use (92 atoms): 18 s on 4 vCPUs (Intel Xeon).", "VASP, OFR2 single point, 2 runs (92 atoms, 4 k-points, spin-polarised, light settings): 74 to 76 min each on 16 vCPUs (AMD EPYC).", "VASP, OFR2 single point (92 atoms, 12 k-points): 83 min on 32 vCPUs (AMD EPYC).", "The learned potential PET-OMat, finite-difference Hessian to precondition DFT's relaxation, 2 runs (92 atoms): 29 to 41 s each on 4 vCPUs.", "VASP, OFR2 relaxation, 2 runs (92 atoms, 4 k-points): 2.8 h (5 steps) and 3.7 h (7 steps) on 32 vCPUs (AMD EPYC).", "VASP, OFR2 single point with band energies (92 atoms, 8 k-points, bands at 62 k-points): 4.9 h on 32 vCPUs (AMD EPYC).", "Together these used 448 vCPU-hours."]}}